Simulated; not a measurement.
{"formula": "Ir3B2", "space_group": "Fdd2", "property": "plasma frequency and Fermi velocity", "method": {"name": "r²SCAN", "program": "The DFT code and BoltzTraP2 26.3.1", "known_error": "In our tests on 28 metals, its plasma frequencies missed the measured ones by 13% in the median and were mostly too high, most of all in the magnets Fe and FeSn, at 1.7 and 2.6 times the measured."}, "notes": ["BoltzTraP2 interpolated the bands from 790 irreducible k-points. The sums over the Fermi surface are at 300 K, without spin–orbit coupling. The plasma frequency is Drude's, unscreened. All electrons are taken to have one mean free path λ, which isn't calculated. Correlations that make electrons heavier are left out."], "caution": "The crystal's structure or ground state is in some doubt; see the notes after the results.", "structure": {"cell": {"a": 10.112, "b": 12.085, "c": 3.888}, "sites": [["Ir", "8a", 0, 0, 0], ["Ir", "16b", 0.0063, 0.1674, 0.4934], ["B", "16b", 0.0852, 0.3304, 0.4964]], "relaxed_in": "r²SCAN", "starting_structure": "a calculated one from the Alexandria database"}, "values": {"plasma_frequency_eV": 3.95, "rms_fermi_velocity_1e5_m_per_s": 3.38, "resistivity_times_mean_free_path_1e-16_ohm_m2": 13.0, "lowest_plasma_frequency_eV": 3.27, "highest_plasma_frequency_eV": 4.61, "resistivity_times_mean_free_path_along_best_axis_1e-16_ohm_m2": 11.2, "resistivity_times_mean_free_path_along_worst_axis_1e-16_ohm_m2": 14.9}, "ground_state": {"method": "r²SCAN", "program": "dft", "energy_above_hull_meV_per_atom": 31, "magnetic_order": "none"}, "notes_on_the_results": {"notes": ["The plasma frequency is 4.61 eV along b, 3.86 along c and 3.27 along a, with a root mean square of 3.95.", "The resistivity times λ is 11.2 × 10⁻¹⁶ Ω m² along b, 13.4 along c and 14.9 along a, with a harmonic mean of 13.0.", "The remaining notes are on the crystal's structure and ground state.", "Another structure of this formula, one built by analogy with a form of RhIr₅B₄, in space group Imma, lies 30 meV per atom below the crystal."]}, "run_times": {"this_property": ["r²SCAN single point with band energies (10 atoms, 375 k-points, bands at 121 k-points): 33 s on 4 vCPUs (AMD EPYC).", "r²SCAN single point with band energies, 4 runs (10 atoms, 375 k-points): from 12 s (bands at 320 k-points) to 26 s (bands at 790 k-points) on 16 vCPUs (AMD EPYC), summing to 70 s.", "BoltzTraP2, band interpolation and Boltzmann transport, 3 runs (10 atoms, 8 bands): from 6 s (121 irreducible k-points) to 8 s (790 irreducible k-points) on 4 vCPUs (Intel Xeon), summing to 20 s.", "Together these used 22 vCPU-minutes."]}}